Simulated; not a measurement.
{"material": "amorphous Ti₃₀Nb₂₆Ta₂₄Bi₂₀ oxide", "nominal_atomic_percent": {"Bi": 6.35, "Nb": 8.25, "O": 68.25, "Ta": 7.62, "Ti": 9.52}, "how_its_cells_were_made": "The learned potential PET-MAD-S 1.6 cooled 6 melts of about 99 atoms (starting temperature 3600 to 4400 K) at 78 to 98 K/ps, with its pressure corrected to DFT's, to 45% of their starting temperature, and then to 300 K in a few ps. VASP, in r²SCAN+rVV10 without spin, then relaxed each glass's atoms and volume at 0 K. Springs kept the hot anions from pairing. So fast a quench leaves more disorder than a real glass has, and the composition may really crystallise or unmix.", "cell": "Number 2 of 6. One cell's values scatter about the glass's.", "atoms_in_the_cell": {"Bi": 7, "Nb": 8, "O": 66, "Ta": 7, "Ti": 9}, "structure": {"method": "A learned potential's quench, last relaxed in r²SCAN+rVV10 by our DFT code.", "cubic_cell_side_angstrom": 10.9, "positions_angstrom": {"Bi": [[3.36, 9.93, 0.56], [7.89, 7.47, 3.42], [10.13, 9.42, 1.5], [0.03, 4.7, 8.21], [8.74, 7.74, 7.35], [5.14, 2.95, 5.05], [4.93, 1.86, 10.25]], "Nb": [[1.28, 9.58, 7.03], [2.48, 7.91, 3.62], [6.85, 10.24, 1.48], [2.88, 6.98, 9.09], [2.66, 1.97, 7.14], [5.6, 6.85, 0.49], [7.42, 0.41, 6.03], [1.8, 0.33, 4.09]], "O": [[8.15, 9.58, 5.64], [6.61, 10.48, 7.71], [4.84, 8.92, 6.11], [6.93, 2.48, 6.15], [6.3, 6.8, 6.83], [10.24, 2.27, 1.55], [8.9, 0.77, 4.76], [2.58, 1.63, 5.19], [4.36, 7.8, 3.94], [8.57, 1.2, 7.43], [7.72, 3.4, 0.74], [2.0, 8.9, 2.16], [7.43, 4.72, 4.0], [4.44, 2.48, 7.08], [5.15, 3.66, 2.3], [2.98, 10.71, 7.11], [7.18, 10.23, 10.49], [2.04, 8.02, 7.67], [4.02, 6.16, 7.58], [1.42, 0.67, 0.18], [3.57, 10.49, 3.6], [0.56, 0.13, 5.71], [1.67, 5.69, 9.4], [9.73, 8.72, 3.53], [2.64, 8.25, 10.43], [6.68, 5.91, 1.68], [5.5, 0.64, 1.14], [4.73, 8.33, 8.69], [2.65, 1.73, 9.02], [5.28, 8.64, 0.95], [6.37, 4.43, 8.31], [8.11, 8.52, 1.45], [10.49, 8.85, 6.37], [4.84, 5.13, 5.24], [0.48, 2.96, 10.27], [2.88, 4.02, 3.77], [4.46, 6.01, 10.01], [1.78, 9.15, 4.85], [7.46, 2.36, 3.12], [8.83, 4.17, 6.66], [9.93, 4.89, 0.44], [10.85, 0.03, 3.35], [0.05, 7.41, 1.0], [4.47, 10.81, 9.53], [1.45, 6.31, 3.27], [9.63, 1.06, 9.95], [9.53, 5.88, 3.01], [8.41, 0.24, 1.95], [10.12, 6.55, 8.3], [6.38, 9.56, 3.29], [9.06, 3.61, 9.1], [3.92, 6.05, 1.55], [3.14, 2.92, 0.69], [5.7, 0.42, 5.24], [1.36, 4.33, 1.62], [2.31, 3.94, 6.62], [0.18, 5.1, 5.4], [2.66, 6.72, 5.48], [0.66, 2.03, 7.6], [0.74, 10.32, 8.65], [9.12, 9.51, 8.7], [8.86, 6.66, 5.36], [6.92, 1.86, 9.21], [1.84, 1.57, 2.67], [9.82, 3.25, 3.97], [6.77, 6.87, 9.88]], "Ta": [[0.02, 5.8, 1.78], [7.64, 3.12, 7.9], [3.36, 4.34, 1.95], [8.16, 0.07, 9.1], [0.63, 1.25, 9.33], [2.0, 5.02, 5.14], [9.13, 4.82, 4.92]], "Ti": [[9.17, 1.77, 3.14], [9.95, 10.02, 4.9], [9.4, 3.21, 0.05], [4.75, 9.85, 7.89], [4.97, 9.72, 4.44], [5.75, 6.17, 8.46], [6.94, 3.96, 2.32], [4.67, 6.77, 5.88], [1.26, 2.32, 1.1]]}}, "density": {"method": "The volume that VASP's r²SCAN+rVV10 gave after the learned potential's quench.", "known_error": "It was 4% from the measured density (root mean square) in 45 oxide glasses and dense films.", "g_per_cm3": 6.36}, "thermal_conductivity": {"method": "Calculated by the harmonic theory of Allen and Feldman, in r²SCAN+rVV10 without spin, by our plane-wave PAW DFT code. That relaxed the cell's atoms again at its volume, to 0.003 eV/Å, and found its force constants by perturbation theory, at 500 eV and Γ. They were interpolated to 4×4×4 wavevectors, with the long-ranged forces of the Born charges. A mode's diffusivity sums its couplings to the others by the heat flux, and we gave that sum's delta function a Gaussian's standard deviation of 1.1 meV, which is four spacings of the lower half of the modes. The modes have Bose–Einstein statistics, and the structure is frozen at every temperature. Anharmonicity, the long free paths of sound waves, any electrons' heat and a film's interfaces are left out.", "known_error": "It usually reads low, and it failed its check on films. For about 55 bulk oxide glasses at room temperature, it gave a median 0.8 of the measured value, and 0.65 to 1.1 for eight in ten. About a quarter of those were measured as diffusivities, which we multiplied by our own heat capacities. For 19 oxide and nitride films the median was 0.8 too, but that range was 0.5 to 1.6, and it predicted the changes between one laboratory's films no better than assuming none. In–Zn and In–Ga–Zn oxides read 0.45 to 0.75, and no oxide of Hf or Zr could be checked. Other temperatures are nearly unchecked, and the cold values can be much lower still, as Si₃N₄'s was at 100 K.", "cautions": ["Some of these results are doubtful; see the notes after them."], "at_300_k_w_per_m_k": 0.746, "along_x_y_and_z_at_300_k_w_per_m_k": [0.749, 0.721, 0.769], "by_temperature_w_per_m_k": {"100 K": 0.355, "150 K": 0.502, "200 K": 0.61, "250 K": 0.689, "300 K": 0.746, "400 K": 0.821, "500 K": 0.863, "600 K": 0.89}, "notes_on_the_results": {"cautions": ["In this cell, some interpolated modes away from Γ are imaginary, and are left out."]}}, "dielectric_response": {"method": "Perturbation theory in r²SCAN+rVV10 by our DFT code, on a shifted 2×2×2 mesh, with the ions' part from the harmonic modes at Γ. One soft mode can dominate that part in a cell.", "known_error": "These weren't themselves checked against measurements. In 356 oxide cells both constants were a median 2% above those of a method in VASP, whose static constant erred by about 25% against measured oxides. That one was 1.6 to 1.8 times too high for five of nine films with much La or Zr, and only 0.4 to 0.6 of the four highest measured constants, those of Nb₂O₅, SrTa₂O₆, LaLuO₃ and a bismuth borate.", "electronic_dielectric_constant": 5.1, "static_dielectric_constant": 31.2, "mean_born_charges_e": {"Bi": 4.66, "Nb": 6.21, "O": -2.63, "Ta": 6.32, "Ti": 5.24}}, "run_times": ["r²SCAN+rVV10 relaxation, perturbation theory with a field and Allen–Feldman sums in our DFT code (97 atoms): 669 s on 16 vCPUs (AMD EPYC)."]}